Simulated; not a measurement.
{"formula": "Sr5MnS6", "space_group": "C2/m", "property": "lattice thermal conductivity", "of": {"temperature_K": 300}, "method": {"name": "the phonons' Boltzmann equation with three-phonon, four-phonon and isotope scattering but none by spins, and wave-like tunnelling between branches, on forces from r²SCAN+rVV10", "program": "The DFT code, phono3py 4.13 and FourPhonon 1.3, with our own scripts for the force constants", "known_error": "In our tests near 300 K, some in PBEsol, crystals that were too anharmonic for this method or had imaginary modes came out at 0.3 to 4 times the measured value."}, "notes": ["The crystal is taken as perfectly ordered, and any mixing of its elements on one kind of site, as in a solid solution, would usually lower the conductivity, and greatly if their masses differ widely.", "The forces are those of the antiferromagnetic state that was calculated, at 0 K. Heat that the spins carry is left out, and so is their scattering of phonons. That scattering would lower the lattice's part, above all where the spins are disordered. In our test at 300 K, MnF₂, MnO and MnTe, and NiO and Fe₂O₃ with a U, came out at 0.7 to 1.4 times their measured conductivities, but Cr₂O₃ at 3.4 times.", "An element's sites are numbered in the order in which the structure lists them.", "Wavevectors q are in the reciprocal axes of the conventional cell. After ≡ comes the shortest equivalent one.", "The remaining notes are on the crystal's structure and ground state.", "Without a U, the gap in r²SCAN+rVV10 of a compound with moments on an open d shell can be several times too narrow.", "r²SCAN+rVV10 can choose the wrong magnetic order, or give one to a crystal that really has none."], "caution": "Some of these results are doubtful; see the notes after them.", "structure": {"cell": {"a": 7.214, "b": 12.503, "c": 7.204, "beta": 109.49}, "sites": [["Sr", "2a", 0, 0, 0], ["Sr", "4g", 0, 0.3324, 0], ["Sr", "4h", 0, 0.1664, 0.5], ["Mn", "2d", 0, 0.5, 0.5], ["S", "4i", 0.2661, 0, 0.7366], ["S", "8j", 0.2378, 0.3421, 0.7396]], "relaxed_in": "r²SCAN+rVV10", "starting_structure": "a calculated one from the Alexandria database"}, "values": {"conductivity_W_per_m_K": null}, "ground_state": {"method": "r²SCAN+rVV10", "program": "dft", "energy_above_hull_meV_per_atom": 72, "magnetic_order": "antiferromagnetic"}, "notes_on_the_results": {"notes": ["The conductivity isn't settled, since at 300 K the calculated widths of its phonons are on average 21.4% of their frequencies, counting none as over 100%, and we trust this perturbation theory only up to 8%. Without four-phonon scattering, whose calculated rates are unsure once they are so high, the mean width would be 13.5%. The fitted force constants give no imaginary phonon.", "The solution itself came to 0.84 W/(m K), as a mean over directions. That and the figures below may be far off, and count as no values. In our tests, crystals that were too anharmonic mostly came out at 0.4 to 0.9 times their measured conductivities, but CuI at 4 times. The force constants were fitted to the forces in 58 randomly displaced supercells, with Born charges found by perturbation theory with PBEsol+U, on the crystal as relaxed in that, with a U of 3.9 eV on Mn.", "By direction, the solution came to 0.92 W/(m K) along a, 0.77 along b and 0.86 along c, and its principal values are 0.77, 0.84 and 0.92. The lowest lies along b.", "The heat capacity is 1.53 MJ/(m³ K). In displacements as large as classical thermal motion's, the cubic forces are 18% of the harmonic ones. The strongest bonds set that figure, which says little of a loosely held atom. Over all the modes, most of which carry little heat, the phonons' widths are on average 21.4% of their frequencies, and would be 13.5% without four-phonon scattering. Four-phonon collisions make 35% of the scattering of those that carry the heat.", "Half of the heat is carried by phonons below 54 cm⁻¹, and nine tenths below 246, in a spectrum that reaches 299 and whose widest gap runs from 190 to 209. Half is carried by free paths of over 3.7 nm, in modes that hold 0.89% of the heat capacity. Half is carried by phonons that are faster than 2.4 km/s, and half by those that live longer than 2.1 ps. These medians follow whichever modes still carry the heat, so more scattering can raise them.", "By frequency, in steps of 50 cm⁻¹ from zero, the shares of the heat are 50, 17, 11, 8, 5 and 9%. By branch, counted from the lowest at each wavevector, the first 6 carry 29, 12, 10, 1, 1 and 4%, and the other 30 together 44%.", "These are the 8 modes with the largest shares of the heat on this mesh of 810 wavevectors, each with its number of equivalent wavevectors, its frequency, speed and lifetime, and their joint share: branch 1 at q = (0, 1/5, 0), ×2, 15 cm⁻¹, 2.7 km/s, 70 ps, 6.1%; branch 3 at q = (1/9, 0, 0), ×2, 27 cm⁻¹, 5.0 km/s, 19 ps, 5.4%; branch 1 at q = (1/9, 0, −1/9), ×2, 17 cm⁻¹, 2.6 km/s, 50 ps, 4.1%; branch 2 at q = (1/9, 0, −1/9), ×2, 17 cm⁻¹, 2.7 km/s, 40 ps, 3.4%; branch 1 at q = (1/9, 1/5, 1/9), ×4, 28 cm⁻¹, 2.5 km/s, 29 ps, 3.1%; branch 1 at q = (1/9, 1/5, 0), ×4, 21 cm⁻¹, 2.7 km/s, 20 ps, 2.9%; branch 1 at q = (0, 1/5, 1/9), ×4, 21 cm⁻¹, 2.7 km/s, 18 ps, 2.5%; branch 1 at q = (1/9, 0, 1/9), ×2, 24 cm⁻¹, 2.7 km/s, 36 ps, 2.2%. The modes nearest Γ also stand for the longer waves that the mesh misses, so their shares, and those of the lowest frequencies, depend on the mesh. The four-phonon rates are sampled at random, so the lifetime and share of a mode that is scattered mostly that way can be far off.", "It would be 59% higher without four-phonon scattering, the same with one isotope of each element, and the same by relaxation times. Tunnelling between modes gives 38% of it, or 0.32 W/(m K), which is left out of the shares of the heat above. Our own correction for the longest sound waves, which phono3py's mesh samples poorly, gives 9% of the conductivity. In grains of 100 nm, whose walls scatter every phonon, it is 0.73 W/(m K), or 87% as much. That includes 0.32 W/(m K) of tunnelling, which was calculated again with the walls' scattering added to the modes' widths. Of the heat in those grains, tunnelling aside, half is carried below 92 cm⁻¹ and nine tenths below 256, and the lowest three branches carry 39%. With tunnelling, the conductivity within such a grain is 0.78 W/(m K) along a, 0.66 along b and 0.77 along c. Tunnelling isn't calculated again for the mean values without four-phonon scattering and with one isotope of each element, but is held at 0.32 W/(m K).", "By the fitted force constants, the lowest optical mode at Γ is 54 cm⁻¹, with 77% of its kinetic energy on Mn and 13% on S (13% on S2); and the lowest mode of the waves that double the cell, at the zone-boundary point q = (1, 0, 0) ≡ (0, 1, 0), is 45 cm⁻¹, with 77% of its kinetic energy on Mn and 16% on Sr. A mode can be low because its atoms are heavy, so these shares needn't show which atom is held most loosely.", "At 300 K its phonons are strongly damped. Heat then also shifts their frequencies, which is left out, and can change the value by a third or more.", "A separate calculation of its harmonic spectrum, by frozen waves, found no imaginary mode at its own wavevectors.", "The remaining notes are on the crystal's structure and ground state.", "The spins lie 7.2 Å or more apart and hardly couple, so they would be paramagnetic at all but the lowest temperatures."]}, "run_times": {"this_property": ["Drawing of randomly displaced supercells: 2 s on 4 vCPUs (Intel Xeon).", "r²SCAN+rVV10 single point, 62 runs (spin-polarised): from 14 s (72 atoms, 3 k-points) to 3.0 min (120 atoms, 6 k-points) on 16 vCPUs, summing to 57 min.", "PBEsol+U single point (24 atoms, 16 k-points, spin-polarised): 33 s on 4 vCPUs (Intel Xeon).", "PBEsol+U single point (24 atoms, 75 k-points, spin-polarised): 13 s on 16 vCPUs (AMD EPYC).", "PBEsol+U relaxation (24 atoms, 16 k-points, spin-polarised, 4 steps): 32 s on 16 vCPUs (Intel Xeon).", "PBEsol+U single point with band energies, 3 runs (24 atoms, 75 k-points, spin-polarised): from 12 s (bands at 10 k-points) to 38 s (bands at 53 k-points) on 16 vCPUs, summing to 84 s.", "PBEsol+U DFPT permittivity and Born charges with their ground state (24 atoms, 30 k-points, further k-points of its own for the field's response, spin-polarised): 1.9 min on 16 vCPUs (Intel Xeon).", "phono3py and FourPhonon, phonon Boltzmann transport with three-phonon scattering and randomly sampled four-phonon processes, after a fit of force constants to given forces (12 atoms, 810 three-phonon q-points): 5.1 min on 16 vCPUs (AMD EPYC).", "Together these used 18 vCPU-hours."]}}